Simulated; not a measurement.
{"formula": "Ba2GaTeS5", "space_group": "Cmc2_1", "property": "Bader charges", "method": {"name": "r²SCAN+rVV10, with Bader's analysis of the density", "program": "our DFT code", "known_error": "In our tests on over 100 crystals, our DFT code's and VASP's mean charges of an element differed by 0.01 e in the median, and by about 0.3 e at most, in perchlorates, where our DFT code's match a calculation with all the electrons."}, "notes": ["Sites are numbered by element in the order of the structure's list, and are given only where an element's atoms differ by 0.05 e or more.", "A Bader charge is not an oxidation state: in a salt it's usually smaller, and in an alloy it also counts how the atoms share the space.", "Our own script averages the atoms' charges, and gives any maximum of the density on a bond between two like atoms of a non-metal or metalloid to those atoms.", "Electrons between the atoms, as in an electride, count as an atom's unless the density has a maximum there.", "The values leave out spin–orbit coupling."], "values": {"mean_charges_e": {"Ba": 1.5, "Ga": 1.24, "Te": 0.94, "S": -1.03}, "charges_of_unlike_sites_e": {"S1": -1.02, "S2": -0.84, "S3": -1.11, "S4": -1.02, "S5": -1.19}, "mean_basin_volumes_Å3": {"Ba": 26.0, "Ga": 13.3, "Te": 24.1, "S": 29.6}}, "structure": {"cell": {"a": 4.293, "b": 17.38, "c": 12.736}, "sites": [["Ba", "4a", 0, 0.1069, 0], ["Ba", "4a", 0, 0.1376, 0.3613], ["Ga", "4a", 0, 0.4448, 0.2751], ["Te", "4a", 0, 0.2078, 0.6479], ["S", "4a", 0, 0.0289, 0.6868], ["S", "4a", 0, 0.2926, 0.0424], ["S", "4a", 0, 0.3219, 0.3344], ["S", "4a", 0, 0.3461, 0.6771], ["S", "4a", 0, 0.4834, 0.9218]], "relaxed_in": "r²SCAN+rVV10", "starting_structure": "a calculated one from the Alexandria database"}, "ground_state": {"method": "r²SCAN+rVV10", "program": "our DFT code", "energy_above_hull_meV_per_atom": 97, "magnetic_order": "none"}, "run_times": {"this_property": ["Our DFT code, r²SCAN+rVV10 single point with Bader charges (18 atoms, 180 k-points): 30 s on 16 vCPUs (AMD EPYC)."]}}